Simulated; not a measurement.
{"formula": "Ti3Pt2Zn2", "space_group": "Cmmm", "property": "magnetic moments under pressure", "method": {"name": "r²SCAN, from cells of slightly less and more volume with the shape and atoms relaxed, at 0 K", "program": "dft", "known_error": "In our tests of r²SCAN on three strongly magnetic metals, the net moment's fall with pressure was within 12% of the measured one in two of them, but three times too small in YFe₂, and in 29 crystals whose d ln m/d ln V was 1 or more, another meta-GGA found no magnetic order in half, and typically differed by a factor of two in the rest."}, "notes": ["The values leave out spin–orbit coupling.", "The remaining notes are on the crystal's structure and ground state.", "r²SCAN can give a metal moments that are too large, or that the real one lacks, and can choose the wrong order."], "values": {"log_moment_slope_with_log_volume": 0.98, "hydrostatic_bulk_modulus_GPa": 164}, "structure": {"cell": {"a": 4.047, "b": 18.523, "c": 2.819}, "sites": [["Ti", "2a", 0, 0, 0], ["Ti", "4i", 0, 0.1473, 0], ["Pt", "4j", 0, 0.4241, 0.5], ["Zn", "4j", 0, 0.2841, 0.5]], "relaxed_in": "r²SCAN", "starting_structure": "a calculated one from the Alexandria database"}, "ground_state": {"method": "r²SCAN", "program": "dft", "energy_above_hull_meV_per_atom": 64, "magnetic_order": "antiferromagnetic"}, "notes_on_the_results": {"notes": ["With 2% less and more volume (steps of 0.02 in ln V), and the shape and atoms relaxed, in the same magnetic order, the pressure changes by +3.43 and −3.12 GPa, which is a bulk modulus of 164 GPa. Each 1% of volume changes a by 0.30%, b by 0.36% and c by 0.35%.", "The integral of the spin density's size, which is 0.40 μB per atom, changes by −1.91% when squeezed and by +2.00% when stretched, so d ln m/d ln V is 0.98."]}, "run_times": {"this_property": ["r²SCAN relaxation in a fixed cell, 9 runs (14 atoms, 440 k-points, spin-polarised): from 35 s (3 steps) to 82 s (4 steps) on 16 vCPUs, summing to 8.4 min."]}}